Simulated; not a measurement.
{"formula": "ZnMnO(AsO4)", "space_group": "Pnma", "property": "Bader charges", "method": {"name": "r²SCAN+U (U = 1.7 eV on Mn), with Bader's analysis of the density", "program": "our DFT code", "known_error": "In our tests on over 100 crystals, our DFT code's and VASP's mean charges of an element differed by 0.01 e in the median, and by about 0.3 e at most, in perchlorates, where our DFT code's match a calculation with all the electrons."}, "notes": ["Sites are numbered by element in the order of the structure's list, and are given only where an element's atoms differ by 0.05 e or more.", "A Bader charge is not an oxidation state: in a salt it's usually smaller, and in an alloy it also counts how the atoms share the space.", "Our own script averages the atoms' charges, and gives any maximum of the density on a bond between two like atoms of a non-metal or metalloid to those atoms.", "The remaining notes are on the crystal's structure and ground state.", "In our tests on oxides, the gap in r²SCAN with a U missed measured ones by 0.5 eV on average, and was about as often too wide as too narrow.", "r²SCAN+U can choose the wrong magnetic order, or give one to a crystal that really has none."], "structure": {"cell": {"a": 8.028, "b": 6.121, "c": 8.261}, "sites": [["Zn", "4c", 0.0161, 0.25, 0.3066], ["Mn", "4a", 0, 0, 0], ["As", "4c", 0.3552, 0.25, 0.8327], ["O", "4c", 0.0103, 0.25, 0.5323], ["O", "4c", 0.1651, 0.25, 0.9178], ["O", "4c", 0.4012, 0.25, 0.4052], ["O", "8d", 0.128, 0.5227, 0.2153]], "relaxed_in": "r²SCAN+U (U = 1.7 eV on Mn)", "starting_structure": "a calculated one from the Materials Project"}, "values": {"mean_charges_e": {"Zn": 1.38, "Mn": 1.88, "As": 2.86, "O": -1.22}, "charges_of_unlike_sites_e": {"O1": -1.22, "O2": -1.27, "O3": -1.14, "O4": -1.24}, "mean_basin_volumes_Å3": {"Zn": 11.7, "Mn": 8.0, "As": 7.7, "O": 14.8}}, "ground_state": {"method": "r²SCAN+U", "program": "our DFT code", "energy_above_hull_meV_per_atom": 26, "magnetic_order": "ferromagnetic"}, "notes_on_the_results": {"notes": ["The remaining notes are on the crystal's structure and ground state.", "The crystal's relaxation began in space group P2_12_12_1 with 32 atoms in the primitive cell, and ended within 0.03 Å of the higher symmetry of space group Pnma.", "The gap depends on the magnetic order: on the k-points of the final runs in r²SCAN+U, an order with opposed spins at +1.5 meV per Mn has a gap about 0.4 eV wider than the given order's."]}, "run_times": {"this_property": ["Our DFT code, r²SCAN+U single point with Bader charges (32 atoms, 96 k-points, spin-polarised): 88 s on 16 vCPUs (AMD EPYC)."]}}